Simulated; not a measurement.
{"formula": "AuSn3P2", "space_group": "I4/mmm", "property": "Bader charges", "method": {"name": "r²SCAN, with Bader's analysis of the density", "program": "our DFT code", "known_error": "In our tests on over 100 crystals, our DFT code's and VASP's mean charges of an element differed by 0.01 e in the median, and by about 0.3 e at most, in perchlorates, where our DFT code's match a calculation with all the electrons."}, "notes": ["Sites are numbered by element in the order of the structure's list, and are given only where an element's atoms differ by 0.05 e or more.", "A Bader charge is not an oxidation state: in a salt it's usually smaller, and in an alloy it also counts how the atoms share the space.", "Our own script averages the atoms' charges, and gives any maximum of the density on a bond between two like atoms of a non-metal or metalloid to those atoms.", "Electrons between the atoms, as in an electride, count as an atom's unless the density has a maximum there.", "The values leave out spin–orbit coupling."], "structure": {"cell": {"a": 3.956, "c": 16.817}, "sites": [["Au", "2a", 0, 0, 0], ["Sn", "2b", 0, 0, 0.5], ["Sn", "4e", 0, 0, 0.1677], ["P", "4e", 0, 0, 0.3284]], "relaxed_in": "r²SCAN", "starting_structure": "a calculated one from the Alexandria database"}, "values": {"mean_charges_e": {"Au": -0.8, "Sn": 0.87, "P": -0.91}, "charges_of_unlike_sites_e": {"Sn1": 0.83, "Sn2": 0.9}, "mean_basin_volumes_Å3": {"Au": 25.1, "Sn": 19.9, "P": 23.4}}, "ground_state": {"method": "r²SCAN", "program": "our DFT code", "energy_above_hull_meV_per_atom": 61, "magnetic_order": "none"}, "run_times": {"this_property": ["Our DFT code, r²SCAN single point with Bader charges (6 atoms, 675 k-points): 7 s on 4 vCPUs (AMD EPYC)."]}}